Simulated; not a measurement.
{"material": "amorphous SiO₂/largely crystalline HfO₂ with an oxide layer of Nb, at 3.6×10¹⁴ cations/cm²", "family": "thinner and thicker dipole layers between amorphous silica and largely crystalline hafnia", "design": {"dopant": "Nb", "codopant": null, "share": 50, "cations": 4}, "added_cations_1e14_per_cm2": {"Nb": 3.63}, "method": "Learned potentials made this structure. NEP89 quenched the two films, and PET-MAD relaxed them, and then, with every mass set to 25 u, melted the middle of the stack at 5000 K, held it at 3200 K for 4.5 ps, cooled it to 1400 K in 9 ps and then to 100 K, and relaxed it. r²SCAN at 500 eV (PAW, Γ point, dipole correction) then relaxed it for up to 12 steps, towards 0.12 eV/Å. Atoms tagged 0 stayed where the potentials put them, and those tagged 2 moved as one body. The undoped stacks' and crystalline oxides' values were calculated beforehand in the DFT code, with the same PAW files. A threshold shift is the vacuum step of a blank, which is the same stack with a layer of HfO₂, less this stack's. The blank's layer has as many cations as this one. What HSE06 adds to the blank is taken from a blank with eight. No cell was tested for whether bonds still join the silica to the hafnia.", "check_against_measurements": "At this dose the method failed its check. With La, Al and Y, mean shifts from the blank were 0.165 V off, where predicting no shift gives 0.166, though the three came out in the measured order. From the stack with no layer, which wasn't the check's zero, they were 0.05 V off. The measured values were interpolated or scaled from other doses, and the other elements and quantities are unchecked at this one. No measured shift was compared for Nb.", "limits": "There is no silicon channel, gate metal or fixed charge, and the layer was put at the interface by hand. The potentials have no explicit long-range electrostatics. PET-MAD's energies favour large dipoles more than r²SCAN's do, so it probably exaggerates differences between layers. The slab's free faces can set its gap. The melt's height is fixed by an assumed volume for each oxide, which the added thickness mostly repeats.", "note": "This is one small glass. Its step scatters from glass to glass by 0.6 to 1.2 V, depending on the layer, so only the mean of many is a prediction. A state's shares are as the DFT code divides it among the atoms, and another division would give other shares.", "zero_of_the_shifts": "The blank only adds HfO₂ to HfO₂, which should shift nothing, yet its vacuum step lies 0.21 ± 0.05 V from that of the stack with no layer, for an unknown cause. So the zero of these shifts is unsure by about that much, and those from the blank were mostly more negative than the measured ones.", "threshold_shift_of_all_cells_V": {"mean": -0.245, "standard_error": 0.067, "cells": 128, "mean_from_the_stack_with_no_layer": -0.032}, "r2SCAN": {"vacuum_step_hafnia_less_silica_eV": -0.089, "slab_gap_eV": 3.014, "highest_filled_state_shares": {"Si": 0.0, "O": 0.94, "Hf": 0.05, "Nb": 0.0}, "lowest_empty_state_shares": {"Si": 0.01, "O": 0.32, "Hf": 0.05, "Nb": 0.63}, "threshold_shift_V": -1.355, "largest_force_left_eV_per_angstrom": 0.107, "dopants": {"Nb": {"effective_coordination_number": 4.64, "oxygen_bond_angstrom": 1.917, "share_of_its_oxygens_on_Si": 0.28, "share_of_its_oxygens_on_Hf": 0.67}}, "Si_O_Si_bridges": 40, "oxygens_on_one_Si": 15, "O_O_bonds": 0}, "structure_from_the_learned_potentials": {"cell_angstrom": [10.5, 10.5, 28.0], "elements": "Si O O O O O O Si O Si O O Si O Si Si O O O O O O O Si O Si Si Si O Si O O Si O Si O O O Si Si O O O O O O Si Si O O O O O O Si Si O O O O O Si Si O O O O Si O Si O Si Hf O O Hf O O Hf Hf Hf O O Hf O O Hf O O O O O O Hf Hf O O Hf O O O O O O O O Hf O O Hf O O Hf Hf O O Hf O O O O O O Hf O Hf O O O Hf O O O Hf Hf Hf Hf O O O O O Hf Hf O Nb O Nb O O Nb O O O O O O Nb", "tags": "11101010101011101001100101010110001111101001011000011100110100110100000121111222111222112121221211121112111222122122121122212111121221212121222211111111111111", "positions_angstrom": [[6.72, 5.431, 11.408], [3.901, 9.999, 10.109], [7.715, 0.14, 15.365], [4.388, 4.452, 6.06], [1.675, 0.14, 11.229], [7.135, 4.186, 5.993], [9.94, 1.578, 11.232], [8.097, 5.47, 6.368], [5.839, 1.972, 14.093], [2.338, 1.19, 5.804], [5.975, 1.28, 9.782], [5.652, 2.505, 7.437], [5.404, 6.335, 9.061], [6.622, 6.443, 10.108], [0.328, 5.374, 11.917], [0.326, 8.301, 8.429], [7.853, 8.352, 11.234], [5.387, 7.601, 8.038], [7.51, 8.94, 6.971], [6.534, 10.384, 12.186], [1.94, 5.47, 11.89], [2.685, 3.723, 7.772], [7.8, 0.941, 7.562], [10.138, 2.794, 10.208], [9.202, 10.196, 5.416], [5.446, 0.704, 13.108], [0.176, 9.542, 5.747], [0.273, 0.389, 12.037], [9.549, 5.746, 5.668], [4.436, 1.008, 10.37], [10.142, 6.818, 11.585], [5.148, 8.707, 5.776], [6.307, 1.23, 8.209], [0.181, 9.492, 7.361], [2.464, 9.356, 10.579], [7.683, 5.576, 17.513], [9.598, 8.226, 9.451], [4.031, 6.204, 9.849], [7.997, 4.275, 9.1], [5.132, 10.328, 6.032], [2.752, 8.201, 11.647], [1.743, 5.409, 5.832], [5.978, 4.854, 8.274], [10.32, 4.832, 13.385], [0.517, 6.892, 7.639], [3.47, 2.016, 9.549], [2.982, 7.544, 18.104], [0.481, 6.482, 6.065], [0.49, 7.967, 5.279], [2.345, 2.781, 5.347], [3.814, 0.568, 5.487], [5.479, 7.725, 12.276], [1.645, 8.706, 9.317], [10.235, 4.281, 10.851], [2.765, 4.144, 6.202], [6.256, 7.944, 6.707], [7.371, 4.176, 10.553], [2.448, 8.985, 17.591], [8.501, 5.274, 7.944], [4.449, 1.311, 11.975], [6.557, 0.323, 5.369], [7.849, 10.387, 6.3], [6.732, 8.769, 12.291], [8.915, 2.964, 9.073], [1.267, 0.123, 5.175], [0.932, 2.532, 9.334], [5.297, 0.058, 7.658], [2.272, 2.344, 8.518], [1.971, 1.234, 7.388], [5.749, 4.013, 6.883], [7.004, 6.656, 6.088], [9.44, 8.191, 11.073], [9.922, 2.175, 22.39], [7.064, 7.478, 19.137], [6.51, 4.557, 14.944], [0.592, 5.37, 18.676], [7.552, 9.203, 17.367], [3.524, 3.924, 22.817], [2.081, 7.423, 21.295], [4.672, 5.672, 22.383], [0.464, 2.26, 18.623], [3.767, 3.7, 15.073], [2.579, 6.244, 17.228], [9.92, 5.675, 22.399], [5.922, 5.673, 20.798], [5.964, 0.422, 22.764], [8.389, 7.322, 17.192], [1.893, 3.916, 19.149], [8.772, 7.426, 22.825], [0.378, 0.817, 13.576], [8.775, 0.431, 22.825], [1.857, 0.446, 19.106], [8.773, 3.923, 22.82], [4.671, 9.17, 22.389], [3.222, 0.542, 17.381], [0.671, 9.168, 20.813], [9.846, 3.916, 18.941], [6.056, 5.709, 18.578], [10.042, 9.449, 11.873], [0.715, 3.926, 22.763], [4.343, 6.417, 14.288], [9.818, 1.986, 16.706], [9.404, 7.015, 15.435], [3.199, 9.171, 21.001], [1.86, 6.135, 14.784], [6.946, 2.242, 16.895], [0.731, 0.826, 15.556], [8.451, 2.176, 21.001], [0.715, 0.425, 22.763], [7.337, 7.425, 21.291], [4.599, 0.362, 19.025], [3.524, 7.423, 22.816], [9.922, 9.174, 22.4], [5.792, 2.043, 18.691], [8.45, 9.177, 21.014], [3.196, 5.673, 21.0], [0.543, 9.324, 18.59], [0.678, 2.174, 20.808], [6.52, 3.872, 19.192], [10.325, 9.882, 16.669], [0.67, 5.678, 20.811], [3.202, 2.172, 21.006], [5.965, 3.93, 22.764], [8.481, 0.668, 17.265], [3.524, 0.421, 22.82], [5.878, 9.25, 18.679], [4.486, 2.228, 17.138], [7.15, 0.545, 19.029], [9.801, 0.463, 18.889], [7.338, 0.426, 21.297], [1.878, 7.335, 19.277], [8.449, 5.676, 21.01], [5.964, 7.419, 22.759], [3.672, 6.473, 11.822], [7.335, 3.926, 21.291], [6.38, 6.433, 14.026], [4.67, 2.173, 22.396], [6.554, 7.424, 15.873], [5.924, 2.179, 20.813], [10.054, 7.436, 18.316], [0.714, 7.425, 22.773], [5.925, 9.169, 20.806], [2.086, 3.923, 21.291], [2.087, 0.422, 21.292], [5.094, 9.785, 16.818], [5.671, 3.065, 15.614], [2.527, 0.13, 15.557], [6.402, 9.378, 15.448], [5.079, 10.05, 14.195], [7.248, 8.398, 13.801], [3.544, 5.419, 15.654], [4.904, 5.086, 16.989], [7.684, 5.865, 12.603], [0.293, 4.801, 16.642], [5.302, 5.139, 12.115], [1.737, 1.941, 17.062], [4.555, 7.53, 18.521], [0.114, 5.668, 15.068]]}, "structure_after_r2SCAN": {"cell_angstrom": [10.5, 10.5, 28.0], "elements": "Si O O O O O O Si O Si O O Si O Si Si O O O O O O O Si O Si Si Si O Si O O Si O Si O O O Si Si O O O O O O Si Si O O O O O O Si Si O O O O O Si Si O O O O Si O Si O Si Hf O O Hf O O Hf Hf Hf O O Hf O O Hf O O O O O O Hf Hf O O Hf O O O O O O O O Hf O O Hf O O Hf Hf O O Hf O O O O O O Hf O Hf O O O Hf O O O Hf Hf Hf Hf O O O O O Hf Hf O Nb O Nb O O Nb O O O O O O Nb", "tags": "11101010101011101001100101010110001111101001011000011100110100110100000121111222111222112121221211121112111222122122121122212111121221212121222211111111111111", "positions_angstrom": [[6.68, 5.437, 11.408], [3.857, 10.006, 10.089], [7.36, 0.187, 15.279], [4.388, 4.452, 6.06], [1.613, 0.181, 11.183], [7.135, 4.186, 5.993], [9.847, 1.562, 11.09], [8.097, 5.47, 6.368], [5.557, 1.993, 14.1], [2.338, 1.19, 5.804], [5.956, 1.268, 9.778], [5.652, 2.505, 7.437], [5.388, 6.344, 9.068], [6.636, 6.43, 10.082], [0.226, 5.375, 11.836], [0.326, 8.301, 8.429], [7.774, 8.435, 11.225], [5.387, 7.601, 8.038], [7.51, 8.94, 6.971], [6.395, 10.431, 12.209], [1.834, 5.494, 11.809], [2.685, 3.723, 7.772], [7.8, 0.941, 7.562], [10.068, 2.803, 10.105], [9.202, 10.196, 5.416], [5.255, 0.734, 13.089], [0.176, 9.542, 5.747], [0.179, 0.415, 11.942], [9.549, 5.746, 5.668], [4.41, 1.008, 10.34], [10.014, 6.816, 11.539], [5.148, 8.707, 5.776], [6.307, 1.23, 8.209], [0.181, 9.492, 7.361], [2.414, 9.387, 10.574], [7.302, 5.588, 17.445], [9.557, 8.236, 9.41], [4.011, 6.207, 9.833], [7.941, 4.312, 9.111], [5.132, 10.328, 6.032], [2.67, 8.232, 11.644], [1.743, 5.409, 5.832], [5.978, 4.854, 8.274], [10.202, 4.803, 13.281], [0.517, 6.892, 7.639], [3.469, 2.033, 9.526], [2.613, 7.571, 17.998], [0.481, 6.482, 6.065], [0.49, 7.967, 5.279], [2.345, 2.781, 5.347], [3.814, 0.568, 5.487], [5.374, 7.761, 12.154], [1.633, 8.707, 9.307], [10.153, 4.301, 10.734], [2.765, 4.144, 6.202], [6.256, 7.944, 6.707], [7.332, 4.172, 10.577], [2.08, 9.015, 17.503], [8.501, 5.274, 7.944], [4.329, 1.364, 11.92], [6.557, 0.323, 5.369], [7.849, 10.387, 6.3], [6.612, 8.812, 12.263], [8.813, 2.968, 9.018], [1.267, 0.123, 5.175], [0.896, 2.558, 9.273], [5.297, 0.058, 7.658], [2.272, 2.344, 8.518], [1.971, 1.234, 7.388], [5.749, 4.013, 6.883], [7.004, 6.656, 6.088], [9.35, 8.208, 11.028], [9.503, 2.203, 22.283], [6.679, 7.506, 19.025], [6.239, 4.578, 14.86], [0.187, 5.397, 18.571], [7.199, 9.228, 17.265], [3.105, 3.952, 22.71], [1.662, 7.45, 21.188], [4.253, 5.7, 22.276], [0.091, 2.289, 18.515], [3.407, 3.784, 14.927], [2.283, 6.274, 17.099], [9.501, 5.702, 22.292], [5.503, 5.701, 20.691], [5.545, 0.45, 22.657], [8.003, 7.328, 17.105], [1.488, 3.947, 19.035], [8.353, 7.453, 22.718], [0.192, 0.895, 13.462], [8.356, 0.459, 22.718], [1.466, 0.476, 19.0], [8.354, 3.951, 22.713], [4.252, 9.198, 22.282], [2.853, 0.576, 17.286], [0.252, 9.195, 20.706], [9.45, 3.943, 18.783], [5.656, 5.738, 18.469], [10.009, 9.447, 11.807], [0.296, 3.954, 22.656], [4.077, 6.438, 14.086], [9.452, 2.006, 16.606], [8.964, 6.953, 15.322], [2.78, 9.199, 20.894], [1.527, 6.319, 14.696], [6.585, 2.293, 16.83], [0.391, 0.856, 15.461], [8.032, 2.203, 20.894], [0.296, 0.452, 22.656], [6.918, 7.452, 21.184], [4.213, 0.386, 18.923], [3.104, 7.45, 22.708], [9.503, 9.202, 22.293], [5.408, 2.068, 18.601], [8.031, 9.204, 20.907], [2.777, 5.701, 20.893], [0.168, 9.354, 18.485], [0.259, 2.201, 20.7], [6.097, 3.907, 19.086], [9.975, 9.908, 16.574], [0.251, 5.705, 20.704], [2.783, 2.199, 20.899], [5.546, 3.957, 22.656], [8.111, 0.702, 17.175], [3.105, 0.448, 22.712], [5.501, 9.278, 18.581], [4.112, 2.28, 17.04], [6.761, 0.568, 18.928], [9.413, 0.478, 18.793], [6.919, 0.453, 21.19], [1.504, 7.342, 19.158], [8.03, 5.703, 20.903], [5.544, 7.447, 22.652], [3.573, 6.498, 11.808], [6.916, 3.954, 21.184], [6.16, 6.446, 13.965], [4.251, 2.2, 22.289], [6.151, 7.446, 15.814], [5.505, 2.207, 20.706], [9.68, 7.445, 18.204], [0.295, 7.453, 22.666], [5.506, 9.196, 20.699], [1.667, 3.95, 21.184], [1.668, 0.449, 21.185], [4.737, 9.82, 16.72], [5.334, 3.144, 15.573], [2.173, 0.135, 15.473], [6.067, 9.4, 15.382], [4.776, 10.05, 14.087], [7.038, 8.426, 13.793], [3.203, 5.499, 15.491], [4.578, 5.097, 16.808], [7.587, 5.917, 12.626], [0.028, 4.841, 16.494], [5.246, 5.176, 12.092], [1.376, 1.969, 16.956], [4.181, 7.562, 18.425], [-0.195, 5.729, 14.945]]}, "run_times": ["melt and quench of 2 cells with the learned potential PET-MAD, 64 runs (158 atoms): 1,985 to 5,702 s each on 4 vCPUs (AMD EPYC, Intel Xeon).", "r²SCAN relaxation, 128 runs (158 atoms): 85 to 743 s each on 16 vCPUs (AMD EPYC, Intel Xeon).", "HSE06 single point, 4 runs (158 atoms): 402 to 542 s each on 16 vCPUs (AMD EPYC)."]}